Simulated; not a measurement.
{"series": "Crystals in R-3 with 1+2+6 La and 6 X in the primitive cell: Hall coefficients", "what_changes": "the element X, and at times its site or the structure's type", "about": "These values are gathered from the members' own records, and the series may have further members that aren't given here. A pair of members is compared in the methods that have both. The methods disagree on it if two put it in opposite orders, each by more than any stated margin, and it's otherwise too close to tell if one is within that margin. Signs are counted likewise. A percentage is null where the mean size is within the margin. Agreement between methods doesn't show that they're right.", "quantities": [{"quantity": "the mean weak-field Hall coefficient at 295 K, for equal mean free paths, in 1e-10 m³/C", "methods_and_checks": ["Plane-wave PAW DFT, on perfect crystals at zero pressure, some of which may really be disordered, or stable only at another pressure or temperature. The main method is r²SCAN. Every method takes the main one's 0 K lattice. The transport is semiclassical, and the scattering isn't calculated: all states are assumed to have equal paths. The mean is a third of the Hall tensor's trace, and is negative for electrons. Our Hall coefficients missed their lab check, which was fixed beforehand for equal paths. In 15 nonmagnetic compounds at room temperature, two of them silicides and none an aluminide, the main method's differed from the measured ones by a median 59%, with one sign wrong, and 5 of 14 elements' signs were wrong too. For equal times the compounds' differed by 57%, with no sign wrong. With the phonons' own scattering they differed by 39%, with no sign wrong, in the 14 that gave a value. Most of the measurements are of films or were read off figures, and three doubtful ones were left out. Other studies of three of our worst misses, which we looked for only afterwards, differ from those used by up to tenfold and lie nearer to ours, so these figures may overstate our errors up to twofold."], "members": [{"member": "La3Rh2 (R-3)"}, {"member": "La3Ir2 (R-3)", "note": "In r²SCAN the search found a spin-polarised state 0.8 meV an atom lower, with next to no net moment on any atom. It wasn't taken, so the values are those of the state without spin. r²SCAN tends to overstate metals' magnetism, so the real crystal may have no such state. In HSE06 the program warned of a possible lower state, with a gap or unpaired spins, though true metals can get that warning too. None was searched for.", "r²SCAN": -4.93, "PBEsol": -5.95, "LAK": -4.4, "HSE06": -6.3, "r²SCAN with spin–orbit coupling": -2.32}, {"member": "La3Pt2 (R-3)", "note": "In HSE06 the program warned of a possible lower state, with a gap or unpaired spins, though true metals can get that warning too. None was searched for. The mean Hall coefficient's sign depends on the scattering: r²SCAN's for equal paths is the opposite of that for equal times, and so may be wrong. In r²SCAN its bands' parts of the mean Hall coefficient for equal paths nearly cancel, so unequal scattering could change even its sign.", "r²SCAN": -0.52, "PBEsol": -1.6, "LAK": 0.447, "HSE06": -3.27, "r²SCAN with spin–orbit coupling": -5.18}]}, {"quantity": "the mean weak-field Hall coefficient at 295 K, for equal relaxation times, in 1e-10 m³/C", "methods_and_checks": ["Plane-wave PAW DFT, on perfect crystals at zero pressure, some of which may really be disordered, or stable only at another pressure or temperature. The main method is r²SCAN. Every method takes the main one's 0 K lattice. The transport is semiclassical, and the scattering isn't calculated: all states are assumed to have equal times. The mean is a third of the Hall tensor's trace, and is negative for electrons. Our Hall coefficients missed their lab check, which was fixed beforehand for equal paths. In 15 nonmagnetic compounds at room temperature, two of them silicides and none an aluminide, the main method's differed from the measured ones by a median 59%, with one sign wrong, and 5 of 14 elements' signs were wrong too. For equal times the compounds' differed by 57%, with no sign wrong. With the phonons' own scattering they differed by 39%, with no sign wrong, in the 14 that gave a value. Most of the measurements are of films or were read off figures, and three doubtful ones were left out. Other studies of three of our worst misses, which we looked for only afterwards, differ from those used by up to tenfold and lie nearer to ours, so these figures may overstate our errors up to twofold."], "members": [{"member": "La3Rh2 (R-3)"}, {"member": "La3Ir2 (R-3)", "note": "In r²SCAN the search found a spin-polarised state 0.8 meV an atom lower, with next to no net moment on any atom. It wasn't taken, so the values are those of the state without spin. r²SCAN tends to overstate metals' magnetism, so the real crystal may have no such state. In HSE06 the program warned of a possible lower state, with a gap or unpaired spins, though true metals can get that warning too. None was searched for.", "r²SCAN": -4.11, "PBEsol": -4.07, "LAK": -3.36, "HSE06": -4.51, "r²SCAN with spin–orbit coupling": -2.06}, {"member": "La3Pt2 (R-3)", "note": "In HSE06 the program warned of a possible lower state, with a gap or unpaired spins, though true metals can get that warning too. None was searched for. The mean Hall coefficient's sign depends on the scattering: r²SCAN's for equal paths is the opposite of that for equal times, and so may be wrong. In r²SCAN its bands' parts of the mean Hall coefficient for equal paths nearly cancel, so unequal scattering could change even its sign.", "r²SCAN": 1.85, "PBEsol": 1.26, "LAK": 1.93, "HSE06": -2.5, "r²SCAN with spin–orbit coupling": -3.12}]}, {"quantity": "the transverse magnetoresistance at 295 K, in 10 T and for a path of 10 nm, in %", "methods_and_checks": ["Plane-wave PAW DFT, on perfect crystals at zero pressure, some of which may really be disordered, or stable only at another pressure or temperature. The main method is r²SCAN. Every method takes the main one's 0 K lattice. The transport is semiclassical, and the scattering isn't calculated: all states are assumed to have equal paths. It's a mean over three axes at right angles, and has no lab check."], "members": [{"member": "La3Rh2 (R-3)"}, {"member": "La3Ir2 (R-3)", "note": "In r²SCAN the search found a spin-polarised state 0.8 meV an atom lower, with next to no net moment on any atom. It wasn't taken, so the values are those of the state without spin. r²SCAN tends to overstate metals' magnetism, so the real crystal may have no such state. In HSE06 the program warned of a possible lower state, with a gap or unpaired spins, though true metals can get that warning too. None was searched for.", "r²SCAN": 5.9, "PBEsol": 5.9, "LAK": 6.0, "HSE06": 5.4, "r²SCAN with spin–orbit coupling": 4.7}, {"member": "La3Pt2 (R-3)", "note": "In HSE06 the program warned of a possible lower state, with a gap or unpaired spins, though true metals can get that warning too. None was searched for.", "r²SCAN": 6.7, "PBEsol": 7.0, "LAK": 6.6, "HSE06": 6.5, "r²SCAN with spin–orbit coupling": 5.6}]}]}